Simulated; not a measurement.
{"formula": "SrPbCdO2Cl2", "space_group": "Cm", "property": "spin–orbit splittings at the band edges", "method": {"name": "r²SCAN with spin–orbit coupling", "program": "dft", "known_error": "In our tests on 11 semiconductors with no atom heavier than tellurium, r²SCAN's split-off energies were typically 5% under the measured ones (in Carrier and Wei, arXiv:cond-mat/0403409), while its gaps are usually too narrow, and its spin splittings have had only one test against measurement (Sakano et al., arXiv:1205.3005)."}, "notes": ["The bands, and so the gap, were made self-consistent with spin–orbit coupling, with no atom moved.", "Coordinates of k are in the reciprocal axes of the conventional cell.", "The remaining notes are on the crystal's structure and ground state.", "The gap in r²SCAN is typically 20 to 30% too narrow, by our tests.", "With spin–orbit coupling a gap in r²SCAN is usually too narrow, so it needn't be nearer the real one than the gap without."], "values": {"r²SCAN_gap_without_the_coupling_eV": 3.34, "r²SCAN_gap_with_the_coupling_eV": 3.13, "valence_top_at": "near k = (0.96, 0, 0.02)", "conduction_bottom_at": "near k = (1.08, 0, −0.25)", "valence_spin_splitting_meV": 5, "valence_spin_splitting_coefficient_α_eV_Å": 0.11, "conduction_spin_splitting_meV": 82}, "structure": {"cell": {"a": 12.241, "b": 3.887, "c": 7.506, "beta": 121.97}, "sites": [["Sr", "2a", 0, 0, 0], ["Pb", "2a", 0.3763, 0, 0.5123], ["Cd", "2a", 0.1827, 0, 0.7338], ["O", "2a", 0.3721, 0, 0.8106], ["O", "2a", 0.9943, 0, 0.6638], ["Cl", "2a", 0.6007, 0, 0.3822], ["Cl", "2a", 0.7311, 0, 0.0383]], "relaxed_in": "r²SCAN", "starting_structure": "a calculated one from the Open Quantum Materials Database"}, "ground_state": {"method": "r²SCAN", "program": "dft", "energy_above_hull_meV_per_atom": 15, "magnetic_order": "none"}, "notes_on_the_results": {"notes": ["Without the coupling, neither edge is a threefold level that lies clear of the other bands, so no split-off energy is given.", "Spins at the valence edge: the band's two branches lie 5.0 meV apart. The edge lies 0.023 Å⁻¹ from the zone-boundary point k = (1, 0, 0), where time reversal makes them meet, and 1.3 meV higher than the band there. Near that point they part by 2αk, with a linear coefficient α of 0.11 eV Å along [3 0 −1], under 0.05 along [0 1 0], and next to nothing at right angles to both. The spins keep mostly to one axis, along [0 1 0]. Their component along it makes up 91% of their squared length, with each direction of k weighted by its splitting squared. Rashba's pattern makes up 58% of the spins' squared length, with the same weights.", "Spins at the conduction edge: the band's two branches lie 82 meV apart, with their spins along [0 1 0]. The edge is a valley away from the k-points at which time reversal makes them meet, so it has no linear coefficient. Of such points the band comes nearest to the edge at the zone-boundary point k = (1, 0, 0), 45 meV higher, near which its branches part by 2αk, with α of 0.54 eV Å along [0 1 0], 0.24 roughly along [1 0 3], and next to nothing at right angles to both."]}, "run_times": {"this_property": ["r²SCAN+SOC single point with band energies (7 atoms, 60 k-points, with a search for the band edges over many further k-points): 14 s on 16 vCPUs (AMD EPYC)."]}}